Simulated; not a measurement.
{"formula": "Na2MoO4", "space_group": "Fddd", "property": "phonon spectrum", "method": {"name": "harmonic phonons by finite displacements in r²SCAN", "program": "The DFT code for the forces and phonopy 4.13 for the interpolation, with our own scripts for the force constants and sums", "known_error": "In our tests of r²SCAN on insulators without moments, the highest optical frequency at Γ, without any longitudinal shift, was typically 1.3% from the measured one (91 crystals) and the entropy at 298 K 1.2% (62), with nine in ten within about 6 and 4%, but one soft polar mode was 30% too low."}, "notes": ["The force constants are from frozen waves at 5 distinct wavevectors, on a superlattice that is at least 12 Å across. One further wave was calculated apart, and the interpolation doesn't use it.", "The LO–TO splitting is from Born charges and ε∞ found by perturbation theory with r²SCAN.", "The sums over the modes are given whether or not the crystal survives to each temperature, and leave out anharmonicity and thermal expansion.", "An instability between the calculated wavevectors could be missed, as could a weak one to a uniform strain.", "The Debye temperature is that of a Debye spectrum with the same mean frequency, and can lie far from the usual one, which rests on the sound waves.", "A negative frequency is an imaginary one.", "Wavevectors q are in the reciprocal axes of the conventional cell. After ≡ comes the shortest equivalent one.", "The remaining notes are on the crystal's structure and ground state.", "A real form can lie above another if it is made at high pressure or temperature. DFT can also misrank two forms, as r²SCAN puts rutile above anatase, and hcp Co above bcc.", "In a wide-gap oxide of Ti, V, Nb, Ta, Mo or W, the gap in r²SCAN is typically 0 to 15% below the measured edge of absorption, by our tests."], "caution": "Some of these results are doubtful; see the notes after them.", "values": {"has_imaginary_modes": false, "highest_frequency_cm-1": 922, "optical_frequencies_at_gamma_cm-1": [34, 55, 62, 68, 89, 98, 116, 117, 120, 131, 133, 137, 142, 143, 146, 151, 158, 249, 250, 266, 270, 303, 308, 326, 335, 340, 352, 360, 360, 382, 392, 835, 836, 842, 847, 860, 892, 914, 918], "frequencies_at_zone_boundary_cm-1": {"q = (0, 0, 1)": [33, 33, 49, 49, 70, 70, 99, 99, 118, 118, 131, 131, 136, 136, 138, 138, 162, 162, 170, 170, 234, 234, 235, 235, 312, 312, 320, 320, 348, 348, 380, 380, 387, 387, 843, 843, 846, 846, 905, 905, 916, 916], "q = (0, 1, 0)": [43, 43, 64, 64, 94, 94, 98, 98, 100, 100, 122, 122, 131, 131, 142, 142, 152, 152, 172, 172, 255, 255, 270, 270, 310, 310, 316, 316, 347, 347, 348, 348, 389, 389, 843, 843, 867, 867, 899, 899, 914, 914], "q = (1/2, 1/2, 1/2)": [49, 55, 61, 66, 80, 81, 93, 98, 106, 112, 119, 120, 125, 138, 149, 151, 158, 164, 170, 179, 225, 236, 263, 269, 303, 306, 318, 337, 344, 354, 363, 365, 380, 397, 832, 837, 846, 863, 872, 916, 916, 922], "q = (1, 0, 0) ≡ (0, 1, 1)": [63, 63, 81, 81, 92, 92, 95, 95, 120, 120, 125, 125, 141, 141, 151, 151, 152, 152, 200, 200, 228, 228, 234, 234, 318, 318, 321, 321, 344, 344, 356, 356, 390, 390, 832, 832, 874, 874, 894, 894, 915, 915]}, "dispersion_cm-1": {"(ζ, 0, 0)": {"ζ = 0": [0, 0, 0, 36, 55, 62, 68, 89, 98, 117, 120, 131, 133, 137, 142, 143, 146, 151, 158, 175, 249, 266, 270, 275, 303, 313, 326, 335, 340, 352, 360, 360, 382, 392, 835, 836, 842, 860, 892, 912, 914, 918], "ζ = 1/2*": [35, 41, 66, 67, 82, 83, 94, 103, 108, 109, 120, 126, 133, 136, 137, 147, 155, 166, 170, 174, 239, 257, 258, 260, 296, 322, 322, 325, 347, 348, 360, 370, 376, 392, 831, 842, 844, 867, 881, 906, 915, 917], "ζ = 1": [63, 63, 81, 81, 92, 92, 95, 95, 120, 120, 125, 125, 141, 141, 151, 151, 152, 152, 200, 200, 228, 228, 234, 234, 318, 318, 321, 321, 344, 344, 356, 356, 390, 390, 832, 832, 874, 874, 894, 894, 915, 915]}, "(0, ζ, 0)": {"ζ = 0": [0, 0, 0, 34, 55, 62, 68, 89, 98, 116, 120, 128, 131, 133, 137, 143, 146, 151, 158, 204, 249, 250, 266, 270, 303, 308, 326, 335, 340, 352, 360, 373, 382, 392, 835, 842, 847, 860, 892, 914, 918, 918], "ζ = 1/2*": [-26, 16, 50, 63, 68, 80, 97, 100, 102, 104, 119, 125, 129, 130, 131, 147, 147, 152, 157, 198, 252, 254, 268, 269, 303, 313, 321, 326, 341, 351, 353, 367, 379, 394, 835, 847, 851, 873, 884, 913, 914, 917], "ζ = 1": [43, 43, 64, 64, 94, 94, 98, 98, 100, 100, 122, 122, 131, 131, 142, 142, 152, 152, 172, 172, 255, 255, 270, 270, 310, 310, 316, 316, 347, 347, 348, 348, 389, 389, 843, 843, 867, 867, 899, 899, 914, 914]}, "(0, 0, ζ)": {"ζ = 0": [0, 0, 0, 34, 55, 62, 68, 89, 98, 116, 117, 120, 131, 133, 137, 142, 143, 146, 151, 162, 250, 257, 266, 270, 303, 308, 326, 340, 352, 360, 360, 370, 382, 392, 835, 836, 847, 860, 892, 914, 915, 918], "ζ = 1/2*": [10, 27, 42, 60, 69, 73, 74, 92, 104, 119, 121, 124, 129, 134, 135, 141, 142, 155, 158, 173, 244, 248, 252, 255, 306, 308, 321, 339, 342, 357, 371, 375, 382, 393, 837, 839, 846, 855, 896, 913, 915, 917], "ζ = 1": [33, 33, 49, 49, 70, 70, 99, 99, 118, 118, 131, 131, 136, 136, 138, 138, 162, 162, 170, 170, 234, 234, 235, 235, 312, 312, 320, 320, 348, 348, 380, 380, 387, 387, 843, 843, 846, 846, 905, 905, 916, 916]}}, "density_of_states": {"bin_width_cm-1": 50, "percent_of_modes": [3, 15, 20, 9, 5, 5, 12, 11, 0, 0, 0, 0, 0, 0, 0, 0, 7, 5, 7]}, "mean_frequency_cm-1": 327, "mean_frequency_by_element_cm-1": {"Na": 165, "Mo": 288, "O": 418}, "debye_temperature_of_the_mean_frequency_K": 627, "widest_gap_cm-1": 429, "branch_groups": [{"branches": 20, "range_cm-1": [0, 204], "kinetic_energy_percent": {"Na": 43, "O": 38, "Mo": 18}}, {"branches": 4, "range_cm-1": [225, 275], "kinetic_energy_percent": {"Na": 70, "O": 23}}, {"branches": 10, "range_cm-1": [296, 400], "kinetic_energy_percent": {"O": 87}}, {"branches": 8, "range_cm-1": [829, 922], "kinetic_energy_percent": {"O": 85, "Mo": 15}}], "zero_point_energy_meV_per_atom": 60.8, "vibrational_free_energy_meV_per_atom": {"50 K": 60, "100 K": 57, "200 K": 42, "298 K": 19, "600 K": -89, "1000 K": -287}, "vibrational_entropy_J_per_K_mol_atoms": {"50 K": 3.2, "100 K": 9.0, "200 K": 19.0, "298 K": 26.3, "600 K": 41.3, "1000 K": 53.4}, "isochoric_heat_capacity_J_per_K_mol_atoms": {"50 K": 5.7, "100 K": 11.4, "200 K": 17.0, "298 K": 19.7, "600 K": 23.0, "1000 K": 24.2}, "isochoric_specific_heat_at_298_K_J_per_g_K": 0.669, "mean_on_site_force_constant_N_per_m": {"Na": 44, "Mo": 995, "O": 254}, "rms_displacement_along_one_axis_at_298_K_Å": null, "rms_displacement_along_one_axis_at_0_K_Å": null, "rms_displacement_by_axis_at_298_K_Å": null}, "measured": ["Measured on Na2MoO4 (Fd-3m): heat capacity 141.7 J/(mol K), or 20.24 J/(K·mol of atoms) (298.15 K, evaluated compilation).", "Measured on Na2MoO4 (Fd-3m): heat capacity 141.7 J/(mol K) (298.15 K, evaluated compilation).", "Measured on Na2MoO4 (cubic spinel, Fd-3m): highest zone-centre phonon 888 cm⁻¹ (powder, 300 K, Raman spectroscopy).", "Measured on Na2MoO4 (Fd-3m): standard entropy 159.7 J/(mol K), or 22.814 J/(K·mol of atoms) (298 K).", "Measured on Na2MoO4 (Fd-3m): standard entropy 159.4 J/(mol K), or 22.77 J/(K·mol of atoms) (298 K).", "Measured on Na2MoO4 (Fd-3m): standard entropy 159.7 J/(mol K), or 22.81 J/(K·mol of atoms) (298.15 K, evaluated compilation)."], "structure": {"origin_choice": 2, "cell": {"a": 6.388, "b": 10.332, "c": 12.662}, "sites": [["Na", "16f", 0.125, 0.444, 0.125], ["Mo", "8a", 0.125, 0.125, 0.125], ["O", "32h", 0.0322, 0.2708, 0.4524]], "relaxed_in": "r²SCAN", "starting_structure": "a calculated one from the Materials Project"}, "ground_state": {"method": "r²SCAN", "program": "dft", "energy_above_hull_meV_per_atom": 37, "magnetic_order": "none"}, "notes_on_the_results": {"notes": ["No mode is imaginary at the wavevectors that were calculated. Between them the interpolation dips to 29i cm⁻¹ in a few modes, which is probably its own error. Calculated directly at q = (0, 2/5, 0), where it gave 29i, the lowest mode is 14 cm⁻¹. At its other dips, calculated directly, the lowest mode is 6 cm⁻¹ at q = (0, 0, 1/4).", "The optical frequencies at Γ are without the shift of the longitudinal modes, which takes none above the highest.", "The zone's boundary is listed only where a wave doubles the cell. The softest mode there has 40% of its kinetic energy on Mo, 31% on Na and 30% on O, and moves the atoms mostly along b. Na moves furthest.", "The displacements are unsettled and may be far off, and the sums at 50 to 200 K are less sure than the rest, since they rest on the longest waves, which the interpolation makes too soft.", "The dispersion's lines are in the reciprocal axes of the conventional cell, and run from Γ up to the wave that doubles the primitive cell. A point with * is interpolated, which is least sure for the lowest branches, and can make a real mode imaginary. At ζ = 0 the longitudinal modes have their shift for that direction. Here the interpolation may well make the lowest modes too soft.", "The remaining notes are on the crystal's structure and ground state.", "The crystal lies 37 meV per atom above another structure of this formula, a measured one (COD 2240655) in space group Fd-3m."]}, "run_times": {"this_property": ["r²SCAN single point, 15 runs (14 atoms): from 10 s to 24 s (both of those: 4×4×4 k-mesh) on 4 vCPUs (Intel Xeon), summing to 4.8 min.", "r²SCAN single point, 51 runs: from 5 s (28 atoms, 32 k-points) to 2.4 min (112 atoms, 15 k-points) on 16 vCPUs, summing to 24 min.", "r²SCAN DFPT permittivity and Born charges with their ground state (14 atoms, 45 k-points, further k-points of its own for the field's response): 11 s on 16 vCPUs (Intel Xeon).", "phonopy, phonon spectrum and thermal properties from given force constants (14 atoms): 5 s on 4 vCPUs (AMD EPYC).", "phonopy, phonon density of states from given force constants (14 atoms): 3 s on 4 vCPUs (AMD EPYC).", "phonopy, phonon dispersion from given force constants (14 atoms): 2 s on 4 vCPUs (AMD EPYC).", "Together these used 6.8 vCPU-hours."]}}